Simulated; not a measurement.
{"formula": "K2NaNbO4", "space_group": "I-4", "property": "relaxed structure and formation energy", "method": {"name": "r²SCAN", "program": "dft", "known_error": "On oxides and halides in our tests, it missed measured formation enthalpies by 0.07 eV per atom and volumes by 1% on average. Its competing phases and elements may have used any of our builds. Put on one zero, their energies agreed within 0.13 meV per atom in nine of ten, but about one magnetic run in fifty ended in another state."}, "notes": ["The hull is built from a list of measured and predicted phases of these elements, in the same method. Most of those were relaxed by a learned potential and then loosely by DFT, which in a few left the potential's cell as it was.", "In our tests the cohesive energies of 22 transition metals missed by 0.4 eV per atom on average, and a compound carries its elements' errors in proportion.", "A label such as K1 counts that element's sites, in the structure's order.", "The formation energy is relative to bcc K, bcc Na, bcc Nb and O₂ molecules.", "Our list of phases has no other structure of this formula, so none was compared.", "In a wide-gap oxide of Ti, V, Nb, Ta, Mo or W, the gap in r²SCAN is typically 0 to 15% below the measured edge of absorption, by our tests."], "values": {"formation_energy_eV_per_atom": -2.375, "energy_above_hull_meV_per_atom": 33, "cohesive_energy_eV_per_atom": 4.95, "band_gap_eV": 4.73, "gap_is_direct": false, "least_direct_gap_eV": 4.86, "density_g_per_cm3": 2.99, "volume_Å3_per_atom": 17.91, "magnetic_order": "none", "dimensions_of_bonding": 3, "is_polar": false, "nearest_neighbours_Å": {"Nb–O": 1.86, "Na–O": 2.27, "K–O": 2.59}, "neighbours": {"K1": "4 O at 2.59 Å [KO₄, with angles of 96 and 142°]", "K2": "8 O (4 at 3.01 and 4 at 3.14 Å) [distorted KO₈ triangular dodecahedron]", "Na": "4 O at 2.27 Å [NaO₄, with angles of 98 and 136°]", "Nb": "4 O at 1.86 Å [NbO₄ tetrahedron]", "O": "1 Nb at 1.86 Å, 1 Na at 2.27 Å and 3 K (1 at 2.59, 1 at 3.01 and 1 at 3.14 Å)"}, "shortest_distances_of_other_pairs_Å": {"K–K": 3.61, "K–Na": 3.61, "K–Nb": 3.61, "Na–Nb": 3.61}, "lowest_mixture_of_other_formulas": [{"formula": "K3NbO4", "space_group": "P-1", "share_of_atoms": 0.667, "formation_energy_eV_per_atom": -2.393, "structure_is_by_analogy": true}, {"formula": "Na3NbO4", "space_group": "C2/m", "share_of_atoms": 0.333, "formation_energy_eV_per_atom": -2.438, "structure_is_from": "the Materials Project"}], "energy_above_that_mixture_meV_per_atom": 33}, "structure": {"cell": {"a": 6.164, "c": 7.542}, "sites": [["K", "2a", 0, 0, 0], ["K", "2c", 0, 0.5, 0.25], ["Na", "2b", 0, 0, 0.5], ["Nb", "2d", 0, 0.5, 0.75], ["O", "8g", 0.1547, 0.3032, 0.6132]], "relaxed_in": "r²SCAN", "before_relaxation": {"source": "a calculated one from the Alexandria database", "space_group": "I-4", "cell": {"a": 5.991, "c": 8.679}, "sites": [["K", "2a", 0, 0, 0], ["K", "2c", 0, 0.5, 0.25], ["Na", "2b", 0, 0, 0.5], ["Nb", "2d", 0, 0.5, 0.75], ["O", "8g", 0.162, 0.2928, 0.6306]]}}, "notes_on_the_results": {"notes": ["DFT reaches this structure both by itself and after a learned potential has taken the relaxation's first steps. No distortion of lower symmetry was looked for, except any that an order of spins or orbitals brings, so the crystal may be unstable against one.", "Through its 4 O, Na shares corners with 4 Nb. Through its 4 O, Nb shares corners with 4 Na. That count leaves out K.", "No moments survive from a start with parallel spins.", "The band gap is indirect, from a point near k = (0.38, 0.57, 0.1) to Γ. The least direct gap lies at Γ. Here k is in the reciprocal axes of the conventional cell."]}, "run_times": {"relaxation_and_ground_state": ["The learned potential PET-MAD, first guess at the structure, which DFT may not use (8 atoms): 11 s on 4 vCPUs (AMD EPYC).", "r²SCAN single point, 3 runs (8 atoms): from 10 s (288 k-points) to 11 s (4×4×4 k-mesh, spin-polarised) on 4 vCPUs (Intel Xeon), summing to 32 s.", "r²SCAN relaxation, 4 runs (8 atoms, 4×4×4 k-mesh): from 8 s (2 steps) to 17 s (7 steps) on 4 vCPUs (Intel Xeon), summing to 50 s.", "r²SCAN single point with band energies, 2 runs (8 atoms, 4×4×4 k-mesh): 11 s (bands at 18 k-points) and 15 s (bands at 75 k-points) on 4 vCPUs (Intel Xeon).", "Together these used 7.9 vCPU-minutes."]}}